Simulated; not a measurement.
{"formula": "NiBiSb", "space_group": "Pmn2_1", "property": "band gap", "method": {"name": "HSE06, without phonons or spin–orbit coupling, but for the values that name the coupling", "program": "dft", "known_error": "In our tests HSE06 closed several narrow gaps, of up to 0.3 eV, and an optical one of 0.75 eV. A zero can also be false where the real crystal has a lower symmetry."}, "structure": {"cell": {"a": 3.916, "b": 5.333, "c": 6.468}, "sites": [["Ni", "2a", 0, 0.2305, 0], ["Bi", "2a", 0, 0.4711, 0.3592], ["Sb", "2a", 0, 0.0281, 0.6454]], "relaxed_in": "r²SCAN", "starting_structure": "a calculated one from the Alexandria database"}, "values": {"band_gap_eV": 0.0, "band_gap_with_spin_orbit_eV": 0.0}, "ground_state": {"method": "r²SCAN", "program": "dft", "energy_above_hull_meV_per_atom": 83, "band_gap_eV": 0.0, "band_gap_with_spin_orbit_eV": 0.0, "magnetic_order": "none"}, "notes_on_the_results": {"notes": ["When HSE06 is made self-consistent with spin–orbit coupling, there is still no gap."]}, "run_times": {"this_property": ["HSE06 single point with band energies (6 atoms, 128 k-points, bands at 7 k-points): 29 s on 16 vCPUs (AMD EPYC).", "r²SCAN+SOC single point with band energies (6 atoms, 200 k-points, with a search for the band edges over many further k-points): 13 s on 16 vCPUs (AMD EPYC).", "HSE06+SOC single point with band energies (6 atoms, 128 k-points, bands at 2 k-points): 3.3 min on 16 vCPUs (AMD EPYC).", "Together these used 64 vCPU-minutes."]}}